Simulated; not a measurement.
{"formula": "Ag2MgP2S6", "space_group": "C2/c", "property": "one free layer's structure and bands, and the energy to peel it off the crystal", "method": {"name": "r²SCAN+rVV10, with HSE06 for the gap that is marked so", "program": "dft", "known_error": "In our tests its exfoliation energies lay within the wide scatter of measurements for three crystals and 35% under the one measurement for a fourth, the gaps of 11 monolayers were on average a fifth narrower than tunnelling spectra give on a substrate (which itself narrows them), and the ionisation energies of three dichalcogenides were within 0.15 eV of the usual values on a substrate, so that with the narrow gaps their affinities came out 0.4 to 0.6 eV too large, while wide-gap BN's ionisation energy was 1.5 eV too small. Those tests were all without HSE06."}, "notes": ["The layer's values leave out spin–orbit coupling.", "The layer was relaxed with about 14 Å of vacuum between its images, keeping its symmetry, and wasn't tested for distortions or unstable vibrations. Its cell is converged to about 0.3% by its stress, with any steps made between relaxations in fixed cells.", "The space group and the ground state are the bulk crystal's, as are the sizes of the errors in the later notes, though their warnings about the method hold for the layer too.", "The remaining notes are on the crystal's structure and ground state.", "r²SCAN+rVV10 puts Cu's and Ag's filled d levels too high, so such a compound's gap is typically 0.6 to 1.1 eV too narrow, and can close."], "caution": "Some of these results are doubtful; see the notes after them.", "values": {"exfoliation_energy_meV_per_Å2": 19.7, "exfoliation_energy_meV_per_atom": 62, "layer_band_gap_eV": 3.02, "layer_gap_is_direct": false, "layer_least_direct_gap_eV": 3.15, "layer_valence_top_at": "K", "layer_conduction_bottom_at": "Γ", "layer_band_gap_hse06_eV": 3.7, "layer_ionisation_energy_eV": 6.4, "layer_electron_affinity_eV": 3.37, "layer_magnetic_order": "none", "layer_thickness_between_outermost_nuclei_Å": 3.45, "layer_strain_when_freed_percent": {"least": -0.3, "greatest": -0.2}, "layer_spacing_in_the_crystal_Å": 6.59, "shortest_contact_between_layers_Å": 3.35}, "structure": {"free_layer": {"layer_group_in_its_standard_setting": "p312", "cell": {"a": 6.308, "b": 6.308, "gamma": 120.0}, "columns": ["element", "x", "y", "height_Å"], "atoms": [["Ag", 0.0, 0.0, -1.449], ["Ag", 0.0, 0.0, 1.449], ["Mg", 0.6667, 0.3333, 0.0], ["P", 0.3333, 0.6667, -1.124], ["P", 0.3333, 0.6667, 1.124], ["S", 0.0011, 0.3892, -1.725], ["S", 0.3881, 0.9989, -1.725], ["S", 0.6108, 0.6119, -1.725], ["S", 0.0011, 0.6119, 1.725], ["S", 0.3881, 0.3892, 1.725], ["S", 0.6108, 0.9989, 1.725]], "relaxed_in": "r²SCAN+rVV10"}, "bulk_crystal": {"cell": {"a": 6.327, "b": 10.947, "c": 13.342, "beta": 98.81}, "sites": [["Ag", "8f", 0.0412, 0.0821, 0.3651], ["Mg", "4e", 0, 0.4176, 0.25], ["P", "8f", 0.0302, 0.2507, 0.835], ["S", "8f", 0.0648, 0.4168, 0.6198], ["S", "8f", 0.1483, 0.1125, 0.618], ["S", "8f", 0.1508, 0.2768, 0.1226]], "relaxed_in": "r²SCAN+rVV10", "starting_structure": "a calculated one from the Alexandria database"}}, "ground_state": {"method": "r²SCAN+rVV10", "program": "dft", "energy_above_hull_meV_per_atom": 0, "magnetic_order": "none"}, "notes_on_the_results": {"notes": ["Where the edges lie is less sure than the gap, since other valleys may come close.", "In HSE06, by the DFT code, at the same positions and without spin–orbit coupling, the layer's gap is 3.70 eV, indirect by 0.12 eV. The crystal's gap in HSE06 is 3.56 eV.", "The shortest contact between the crystal's layers is Ag–S, which may be partly a chemical bond, unlike those in the van der Waals crystals of our tests."]}, "run_times": {"this_property": ["r²SCAN+rVV10 single point, 7 runs (22 atoms, 48 k-points): 8 to 16 s each on 16 vCPUs (AMD EPYC), summing to 87 s.", "r²SCAN+rVV10 single point, 2 runs (11 atoms, 16 k-points, cell with vacuum): 13 to 17 s each on 4 vCPUs (AMD EPYC).", "r²SCAN+rVV10 relaxation in a fixed cell, 4 runs (11 atoms, 16 k-points, cell with vacuum): from 10 s (5 steps) to 13 s (6 steps) on 16 vCPUs (AMD EPYC), summing to 47 s.", "r²SCAN+rVV10 single point with band energies, 2 runs (11 atoms, 16 k-points, cell with vacuum): 29 s (bands at 18 k-points) and 32 s (bands at 17 k-points) on 4 vCPUs (AMD EPYC).", "HSE06 single point with band energies (11 atoms, 12 k-points, bands at 4 k-points, cell with vacuum): 40 s on 16 vCPUs (AMD EPYC).", "HSE06 single point with band energies (22 atoms, 30 k-points, bands at 5 k-points): 44 s on 32 vCPUs (AMD EPYC).", "Together these used 76 vCPU-minutes."]}}